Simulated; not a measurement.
{"formula": "Tl3CaMn2Cl9", "space_group": "P-3m1", "property": "orbital make-up of the electronic states", "method": {"name": "r²SCAN+U+rVV10 (U = 1.7 eV on Mn), with Löwdin's projections of the states", "program": "our DFT code", "known_error": "In our tests on eleven compounds of Cr to Ni, VASP's U, which acts on other orbitals than our DFT code's, gave the d states 1 to 9 points more of the valence edge, in one made the lowest empty state another band's, and moved the d states' centre up by up to 0.4 eV and the anion's p down by up to 0.6 in the five where those were compared, while another choice of orbitals often changes a share by 10 to 60% of itself."}, "notes": ["Our DFT code projects the states on free atoms' orbitals, made orthogonal by Löwdin's method, and our own script averages over energy, so counts and shares are approximate.", "A shell's centre is the mean energy of the middle 80% of its filled states, over all its element's atoms, and its marks are the means around their 10% and 90% points. Its count includes its share of the bonds, so a formally empty shell has one too.", "Energies are from the valence-band top, and states are counted down to −12 eV, or −17 for Tl 6s, Tl 6p and Cl 3p. A shell may have gaps between its marks, so its centre is a mean and needn't be a level. Weight in a distant band can pull a mark far out, and the centre too.", "The U lowers the filled states of the shell that it acts on and raises the empty ones, so these figures depend on its size.", "The shares of the highest filled and the lowest empty state are means over any states that are degenerate with them. Those within 0.3 eV can differ, since a flatter band nearby can outweigh that state.", "The rest of the states lies in shells that aren't named, such as most elements' outer s, or in no orbital, as between the atoms. Most metals' empty p shells aren't projected on, so their neighbours' counts and shares take in part of that weight.", "The empty d shell of Ca is projected on for the shares, and not for the counts.", "The d shell of Ca is wide enough to take in part of the neighbours' states, so its weight in the filled states can be too high.", "These states are calculated without spin–orbit coupling, which would split Tl 6p.", "The remaining notes are on the crystal's structure and ground state.", "In our tests on five chlorides and bromides, the gap in r²SCAN with a U was up to 1.5 eV too narrow.", "With spin–orbit coupling a gap in r²SCAN+U+rVV10 is usually too narrow, so it needn't be nearer the real one than the gap without.", "r²SCAN+U+rVV10 can choose the wrong magnetic order, or give one to a crystal that really has none."], "caution": "The crystal's structure or ground state is in some doubt; see the notes after the results.", "structure": {"cell": {"a": 7.179, "c": 8.884}, "sites": [["Tl", "1a", 0, 0, 0], ["Tl", "2d", "1/3", "2/3", 0.3125], ["Ca", "1b", 0, 0, 0.5], ["Mn", "2d", "1/3", "2/3", 0.8383], ["Cl", "3e", 0.5, 0, 0], ["Cl", "6i", 0.1705, 0.8295, 0.6781]], "relaxed_in": "r²SCAN+U+rVV10 (U = 1.7 eV on Mn)", "starting_structure": "a calculated one from the Alexandria database"}, "values": {"filled_shells": {"Tl 6s": {"electrons_per_atom": 2.0, "centre_eV": -3.31, "lower_mark_eV": -4.3, "upper_mark_eV": -1.0}, "Tl 6p": {"electrons_per_atom": 0.6, "centre_eV": null, "lower_mark_eV": null, "upper_mark_eV": -1.3}, "Mn 3d": {"electrons_per_atom": 5.2, "centre_eV": -2.39, "lower_mark_eV": -3.9, "upper_mark_eV": -0.2}, "Cl 3p": {"electrons_per_atom": 5.6, "centre_eV": -1.89, "lower_mark_eV": -3.7, "upper_mark_eV": -0.7}}, "shares_within_0.3_eV_of_the_valence_band_top_percent": {"Cl 3p": 55, "Mn 3d": 40, "Ca 3d": 1, "the rest": 4}, "shares_within_0.3_eV_of_the_conduction_band_bottom_percent": {"Tl 6p": 86, "Cl 3p": 3, "Mn 3d": 1, "Ca 3d": 1, "the rest": 10}, "shares_of_the_highest_filled_state_percent": {"Cl 3p": 57, "Mn 3d": 39, "Ca 3d": 2, "the rest": 2}, "shares_of_the_lowest_empty_state_percent": {"Tl 6p": 88, "Cl 3p": 1, "the rest": 10}}, "ground_state": {"method": "r²SCAN+U+rVV10", "program": "our DFT code", "energy_above_hull_meV_per_atom": 31, "magnetic_order": "antiferromagnetic"}, "notes_on_the_results": {"notes": ["Part of Tl 6p lies far down, among the s bands, which pull its lower mark down to −14.3 eV, and can pull its centre too, which comes out at −4.32 eV, so neither is given as a value.", "The remaining notes are on the crystal's structure and ground state.", "In rougher runs, whose k-points may differ, another magnetic order lies only 0.3 meV per Mn above the one that is given, and has a gap in r²SCAN+U+rVV10 that is about 0.3 eV narrower."]}, "run_times": {"this_property": ["Our DFT code, r²SCAN+U+rVV10 single point with density of states, 2 runs (15 atoms, 48 k-points, 567-point k-mesh for the density of states, spin-polarised): 68 to 97 s each on 16 vCPUs (Intel Xeon).", "Of these, the runs added for the analysis of the shells (methods run: r²SCAN+U+rVV10) used 18 vCPU-minutes.", "Of these, the runs added for the analysis of the band edges (methods run: r²SCAN+U+rVV10) used 26 vCPU-minutes.", "A calculation may also rest on runs that weren't added for it."]}}